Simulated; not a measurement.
{"formula": "TlAgCo2Cl6", "space_group": "C2/c", "property": "electric field gradients and quadrupole couplings", "method": {"name": "r²SCAN+U+rVV10 (U = 2.3 eV on Co)", "program": "dft", "known_error": "In our tests on 74 crystals, none a known magnet or with a U, 83 quadrupole couplings lay typically 10% from the measured ones, but small ones can be far off, and in four salts with nearly degenerate d orbitals Fe's Mössbauer splittings were mostly 1.6 to 3 times too large."}, "notes": ["The gradients are for atoms at rest. Vzz is the tensor's principal value of largest size. A coupling is the size of eQVzz/h, for the isotope's tabulated quadrupole moment Q (Stone, IAEA, INDC(NDS)-0833, 2021). A site's number counts its element's sites in the structure's order.", "Spin–orbit coupling is left out, which can move the gradients at and beside Tl. In our tests it moved some heavy elements' by next to nothing, and Bi's in Bi₂Se₃ by over half.", "We haven't compared a gradient at Tl with measurement, so the known error doesn't cover it.", "The gradients are those of the magnetic state, whose order, uneven filling of the orbitals or slight distortion can give a site a gradient or an asymmetry that the structure's symmetry forbids. Where it makes a site's atoms differ, the largest is given. An NQR line leaves out the hyperfine field of that order, which would split it.", "The remaining notes are on the crystal's structure and ground state.", "In our tests on five chlorides and bromides, the gap in r²SCAN with a U was up to 1.5 eV too narrow.", "r²SCAN+U+rVV10 can choose the wrong magnetic order, or give one to a crystal that really has none."], "caution": "The crystal's structure or ground state is in some doubt; see the notes after the results.", "structure": {"cell": {"a": 13.094, "b": 11.486, "c": 6.991, "beta": 106.37}, "sites": [["Tl", "4e", 0, 0.1989, 0.25], ["Ag", "4e", 0, 0.6115, 0.25], ["Co", "8f", 0.2132, 0.0912, 0.7561], ["Cl", "8f", 0.1086, 0.4186, 0.1402], ["Cl", "8f", 0.1349, 0.0367, -0.0001], ["Cl", "8f", 0.1591, 0.2737, 0.6645]], "relaxed_in": "r²SCAN+U+rVV10 (U = 2.3 eV on Co)", "starting_structure": "a calculated one from the Alexandria database"}, "values": {"sites": {"Tl": {"Vzz_1e21_V_per_m2": 5.7, "asymmetry": 0.3}, "Ag": {"Vzz_1e21_V_per_m2": 2.74, "asymmetry": 0.47}, "Co": {"Vzz_1e21_V_per_m2": -0.57, "asymmetry": 0.56, "isotope": "59Co", "quadrupole_coupling_size_MHz": 5.78, "highest_NQR_line_MHz": 1.2}, "Cl1": {"Vzz_1e21_V_per_m2": 8.17, "asymmetry": 0.36, "Vzz_axis": "towards a neighbouring Co", "isotope": "35Cl", "quadrupole_coupling_size_MHz": 16.1, "highest_NQR_line_MHz": 8.24}, "Cl2": {"Vzz_1e21_V_per_m2": 9.71, "asymmetry": 0.73, "Vzz_axis": "at 29° to its shortest bond (to Co)", "isotope": "35Cl", "quadrupole_coupling_size_MHz": 19.2, "highest_NQR_line_MHz": 10.4}, "Cl3": {"Vzz_1e21_V_per_m2": 9.04, "asymmetry": 0.27, "Vzz_axis": "at 13° to its shortest bond (to Co)", "isotope": "35Cl", "quadrupole_coupling_size_MHz": 17.9, "highest_NQR_line_MHz": 9.04}}}, "ground_state": {"method": "r²SCAN+U+rVV10", "program": "dft", "energy_above_hull_meV_per_atom": 45, "magnetic_order": "antiferromagnetic"}, "notes_on_the_results": {"notes": ["By Löwdin's projections, Cl1's p orbital along the axis of Vzz holds 1.78 electrons, and the two across it 1.90 each on average; Cl2's p orbital along the axis of Vzz holds 1.78 electrons, and the two across it 1.90 each on average; Cl3's p orbital along the axis of Vzz holds 1.78 electrons, and the two across it 1.90 each on average. These counts move charge from anions to cations, so they compare only between sites with like neighbours, and to about 0.03 electron. In our tests an imbalance of under 0.2 electron followed the gradient poorly.", "The remaining notes are on the crystal's structure and ground state.", "The electrons with a U may settle in several states, and this is the lowest that a search found in this cell."]}, "run_times": {"this_property": ["r²SCAN+U+rVV10 single point with electric field gradients (20 atoms, 90 k-points, spin-polarised): 2.4 min on 16 vCPUs (Intel Xeon).", "r²SCAN+U+rVV10 single point (20 atoms, 90 k-points, spin-polarised): 2.4 min on 16 vCPUs (Intel Xeon).", "Together these used 77 vCPU-minutes."]}}